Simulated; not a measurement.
{"formula": "CaVO3", "space_group": "C2/c", "property": "electric field gradients and quadrupole couplings", "method": {"name": "r²SCAN+U (U = 1 eV on V)", "program": "dft", "known_error": "In our tests on 74 crystals, none a known magnet or with a U, 83 quadrupole couplings lay typically 10% from the measured ones, but small ones can be far off, and in four salts with nearly degenerate d orbitals Fe's Mössbauer splittings were mostly 1.6 to 3 times too large."}, "notes": ["The gradients are for atoms at rest. Vzz is the tensor's principal value of largest size. A coupling is the size of eQVzz/h, for the isotope's tabulated quadrupole moment Q (Stone, IAEA, INDC(NDS)-0833, 2021). A site's number counts its element's sites in the structure's order.", "The gradients are those of the magnetic state, whose order, uneven filling of the orbitals or slight distortion can give a site a gradient or an asymmetry that the structure's symmetry forbids. Where it makes a site's atoms differ, the largest is given. An NQR line leaves out the hyperfine field of that order, which would split it.", "The remaining notes are on the crystal's structure and ground state.", "r²SCAN+U can choose the wrong magnetic order, or give one to a crystal that really has none.", "A U can give moments to a compound with one d electron that really has none, as it does the metal SrVO₃, and VO₂, whose ions really pair.", "With a U, an order of the d orbitals can distort a crystal far more than it really does."], "caution": "The crystal's structure or ground state is in some doubt; see the notes after the results.", "values": {"sites": {"Ca": {"Vzz_1e21_V_per_m2": -1.82, "asymmetry": 0.63, "isotope": "43Ca", "quadrupole_coupling_size_MHz": 1.79, "highest_NQR_line_MHz": 0.369}, "V": {"Vzz_1e21_V_per_m2": 3.27, "asymmetry": 0.68, "Vzz_axis": "towards a neighbouring O", "isotope": "51V", "quadrupole_coupling_size_MHz": 4.11, "highest_NQR_line_MHz": 0.838}, "O1": {"Vzz_1e21_V_per_m2": 4.63, "asymmetry": 0.36, "isotope": "17O", "quadrupole_coupling_size_MHz": 2.86, "highest_NQR_line_MHz": 0.839}, "O2": {"Vzz_1e21_V_per_m2": 2.96, "asymmetry": 0.45, "isotope": "17O", "quadrupole_coupling_size_MHz": 1.83, "highest_NQR_line_MHz": 0.531}}}, "structure": {"cell": {"a": 9.351, "b": 5.31, "c": 5.215, "beta": 123.67}, "sites": [["Ca", "4e", 0, 0.2411, 0.25], ["V", "4c", 0.25, 0.25, 0], ["O", "4e", 0, 0.791, 0.25], ["O", "8f", 0.2335, 0.4425, 0.6896]], "relaxed_in": "r²SCAN+U (U = 1 eV on V)", "starting_structure": "a calculated one from the Open Quantum Materials Database"}, "ground_state": {"method": "r²SCAN+U", "program": "dft", "energy_above_hull_meV_per_atom": 11, "magnetic_order": "antiferromagnetic"}, "notes_on_the_results": {"notes": ["By Löwdin's projections, V's d orbitals hold 3.20 electrons, and dxy + dx²−y² − (dxz + dyz)/2 − dz² is +0.52, with z along the axis of Vzz. These counts move charge from anions to cations, so they compare only between sites with like neighbours, and to about 0.03 electron. A positive imbalance makes Vzz more positive, but uneven p orbitals, which aren't counted, often outweigh it.", "The remaining notes are on the crystal's structure and ground state.", "The starting structure has space group R-3c with 10 atoms in the primitive cell.", "The crystal lies 11 meV per atom above another structure of this formula, one from the Materials Project in space group P2_1/c.", "The electrons with a U may settle in several states, and this is the lowest that a search found in this cell.", "The search for the ground state also went on from the structure and moments of another calculation of this crystal, which had ended lower than its usual starts, and whose times aren't counted here. That calculation began from its own structure, in space group C2/c, which may have been a measured one."]}, "run_times": {"this_property": ["r²SCAN+U single point with electric field gradients (20 atoms, 200 k-points, spin-polarised): 19 s on 16 vCPUs (Intel Xeon).", "r²SCAN+U single point (20 atoms, 200 k-points, spin-polarised): 69 s on 16 vCPUs (Intel Xeon).", "Together these used 23 vCPU-minutes."]}}